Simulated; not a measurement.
{"formula": "Sc5GeS5", "space_group": "C2/m", "property": "phonon-limited electrical resistivity", "method": {"name": "Harmonic phonons and their coupling to the electrons by linear response in r²SCAN, without spin–orbit coupling, and then the Boltzmann equation, whose result our own script scales to the converged plasma energy", "program": "dft", "known_error": "In our tests it gave 0.35 to 1.6 times the measured resistivities of 37 compounds, and typically 0.85 times."}, "notes": ["The mesh of phonons stands for a supercell 12 Å wide. The electrons' smearing of 0.4 eV, with which the phonons were calculated, can hide a weak charge-density wave. For the sums over the Fermi surface, the phonons and their coupling were interpolated onto a much denser mesh.", "The resistivity that is given without an axis is the inverse of the conductivity's mean over directions, the mean free path is a mean too, and the plasma energy a root mean square.", "In our tests on 20 superconductors, λ in r²SCAN was typically 1.5 times the value inferred from experiment."], "values": {"resistivity_300K_microohm_cm": 26, "principal_resistivity_300K_microohm_cm": [24, 26, 30], "directions_of_principal_resistivity": ["along b", "at 48° to c", "at 30° to a"], "resistivity_rise_300K_percent_per_K": 0.4, "resistivity_77K_microohm_cm": 2.3, "resistivity_of_8nm_wire_along_best_of_three_axes_300K_microohm_cm": 44, "current_weighted_mean_free_path_300K_nm": 12, "drude_lifetime_300K_fs": 21, "electronic_thermal_conductivity_by_wiedemann_franz_300K_W_per_m_K": 28, "plasma_energy_eV": 3.0, "principal_plasma_energy_eV": [2.7, 2.9, 3.2], "directions_of_principal_plasma_energy": ["at 26° to a", "at 45° to c", "along b"], "root_mean_square_fermi_speed_1e6_m_per_s": 0.56, "states_of_both_spins_at_fermi_level_per_eV_per_atom": 0.21, "electron_phonon_coupling_lambda": 0.18, "transport_electron_phonon_coupling": 0.21, "phonon_energy_below_which_half_of_the_transport_coupling_lies_meV": 30, "phonon_energy_below_which_half_of_the_resistivity_at_77K_lies_meV": 21}, "structure": {"cell": {"a": 11.769, "b": 5.256, "c": 7.438, "beta": 108.38}, "sites": [["Sc", "2a", 0, 0, 0], ["Sc", "4i", 0.3346, 0, 0.6621], ["Sc", "4i", 0.3384, 0, 0.176], ["Ge", "2b", 0, 0.5, 0], ["S", "2d", 0, 0.5, 0.5], ["S", "4i", 0.17, 0, 0.3333], ["S", "4i", 0.1718, 0, 0.8406]], "relaxed_in": "r²SCAN", "starting_structure": "a calculated one from the Alexandria database"}, "ground_state": {"method": "r²SCAN", "program": "dft", "energy_above_hull_meV_per_atom": 6, "magnetic_order": "none"}, "notes_on_the_results": {"notes": ["In μΩ cm, the resistivity is 1207 times the transport coupling, λ_tr, over the square of the plasma energy in eV, times 0.90 for how fully 300 K excites the phonons, and times 0.98 for the rest: the current favours the states that scatter least, and the bands change within kT of the Fermi level. The rise with temperature and the value at 77 K are by Ziman's formula, which at 77 K lay 10 to 80% above the full Boltzmann equation in our tests.", "The wire is a square one along b, the best of three directions at right angles, whose walls scatter every electron diffusely. Wires in other directions may differ: in our two tests on cubic metals, they gave up to 7% more in NiAl, and about twice as much in ReO₃.", "The mean free path isn't scaled to the converged plasma energy, and its convergence with the mesh for the Fermi surface wasn't checked. With an eighth of the points on the mesh for the Fermi surface, the resistivity comes out 1% lower, and the wire's differs by under 1%. The full mesh's density of states is within 3% of the converged one. The phonons' own mesh wasn't refined. The phonons were calculated directly at none of the wavevectors that would double the primitive cell, so an instability there could be missed."]}, "run_times": {"this_property": ["r²SCAN single point (11 atoms, 36 k-points): 7 s on 4 vCPUs (AMD EPYC).", "r²SCAN single point (11 atoms, 450 k-points): 12 s on 16 vCPUs (AMD EPYC).", "r²SCAN relaxation (11 atoms, 200 k-points, 2 steps): 9 s on 16 vCPUs (AMD EPYC).", "r²SCAN DFPT electron–phonon coupling with its ground state, Boltzmann resistivity and Eliashberg equations (11 atoms, 243 k-points, 9-point q-mesh, 4,608-point fine k- and q-mesh): 43 min on 60 vCPUs (Intel Xeon).", "Together these used 43 vCPU-hours."]}}